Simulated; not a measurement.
{"formula": "TaRuAs", "space_group": "F-43m", "property": "band gap", "method": {"name": "HSE06, without phonons or spin–orbit coupling, but for the values that name the coupling", "program": "dft"}, "notes": ["The change that spin–orbit coupling makes to the gap is from HSE06 made self-consistent with it."], "values": {"band_gap_eV": 1.33, "gap_type": "indirect", "valence_top_at": "L", "conduction_bottom_at": "Γ", "least_direct_gap_eV": 1.75, "least_direct_gap_at": "Γ", "band_gap_with_spin_orbit_eV": 1.32, "least_direct_gap_with_spin_orbit_eV": 1.7}, "structure": {"cell": {"a": 5.934}, "sites": [["Ta", "4a", 0, 0, 0], ["Ru", "4c", 0.25, 0.25, 0.25], ["As", "4b", 0.5, 0.5, 0.5]], "relaxed_in": "r²SCAN", "starting_structure": "a calculated one from the Alexandria database"}, "ground_state": {"method": "r²SCAN", "program": "dft", "energy_above_hull_meV_per_atom": 0, "band_gap_eV": 0.88, "band_gap_with_spin_orbit_eV": 0.86, "magnetic_order": "none"}, "notes_on_the_results": {"on_the_method": {"known_error": "In our tests on 13 compounds of Ru, Rh or Os without moments, to which it gave under 2.3 eV, HSE06's gap was always wider than the measured one, by 0.35 eV on average."}}, "run_times": {"this_property": ["HSE06 single point with band energies (3 atoms, 7×7×7 k-mesh, bands at 4 k-points): 11 s on 16 vCPUs (AMD EPYC).", "HSE06 single point (3 atoms, 4×4×4 k-mesh): 5 s on 16 vCPUs (AMD EPYC).", "HSE06+SOC single point (3 atoms, 4×4×4 k-mesh): 13 s on 16 vCPUs (AMD EPYC).", "Together these used 7.7 vCPU-minutes."]}}